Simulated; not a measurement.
{"material": "amorphous Zr₆₃Ta₂₀La₁₇ oxide", "family": "amorphous high-κ oxides", "design": {"base": "Zr", "second": "La", "second_percent": 17, "third": "Ta", "third_percent": 20, "fourth": null, "fourth_percent": 0, "nitrogen": 0}, "nominal_atomic_percent": {"La": 5.64, "O": 66.83, "Ta": 6.63, "Zr": 20.9}, "method": "One cell of this glass, which learned potentials quenched from the melt and DFT then relaxed. One cell's values scatter about the glass's. Springs kept the hot anions from pairing. So fast a quench leaves more disorder than a real glass has, and the composition may really crystallise or unmix. VASP then calculated the cells in r²SCAN+rVV10 at one k-point, without spin. A learned potential proposes how the ions follow a strain or a field, and directions in which it slides are pinned. That can leave one cell's modulus a fifth too high. The moduli are Voigt's averages, an upper bound. Neighbours are counted within 1.32 times the cation's usual distance to its three nearest anions, and their means are over the cations. The mean bond length averages each kind of bond's median. The formation energy is from the elements' crystals and molecules, with no correction. The electrons' responses are plain r²SCAN's. The spectrum is of independent electrons on a finer mesh, with the empty bands raised by HSE06's shift. Tauc's line is fitted where α is 30,000 to 200,000 per cm, and no gap is given where it ends well below the cells' lowest transitions. The index is at 633 nm, from ε∞ in a finite field, with that spectrum's dispersion.", "check_against_measurements": {"summary": "Against measurements on dense films and bulk glasses of oxides and oxynitrides, this method's mean error, and its root-mean-square error in a change, were: density 1% low and 5% (45 cases); Young's modulus 18% low and 21% (29 cases); index 1% high and 3% (34 cases); dielectric constant κ 3% low and 37% (76 cases); Tauc gap 13% low and 23% (31 cases, and 1 with no value). Over amorphous materials of all sorts, they were 1% high and 2% for 50 bond lengths, and 1% high and 13% for 53 coordination numbers. No formation energy or thermal conductivity was compared.", "properties": {"density": {"bar": "met", "least_change_taken_as_resolved": "12%"}, "Young's modulus": {"bar": "missed, with an error in a change of 21% (23% among films), against a bar of 11% and 64% for predicting no change", "least_change_taken_as_resolved": "26%"}, "refractive index": {"bar": "missed, with an error in a change of 4.1% among films, against a bar of 3.5% and 19% for predicting no change", "least_change_taken_as_resolved": "7%"}, "dielectric constant κ": {"bar": "missed, with an error in a change of 37% (45% among films), against a bar of 15% and 90% for predicting no change", "least_change_taken_as_resolved": "57%"}, "Tauc gap": {"bar": "missed, with an error in a change of 23%, against a bar of 9% and 39% for predicting no change", "least_change_taken_as_resolved": "26%"}, "mean bond length": {"bar": "missed, with an error in a change of 2.7% among films, against a bar of 2% and 22% for predicting no change", "least_change_taken_as_resolved": "4%"}, "mean coordination number": {"bar": "missed, with an error in a change of 13% (15% among films), against a bar of 10% and 69% for predicting no change", "least_change_taken_as_resolved": "17%"}}}, "known_limit": "In the comparison with measurements, five of nine films with much La or Zr had a calculated κ of 1.6 to 1.8 times the measured one, though two of LaLuO₃ had a third too little. So a rise in κ that comes from adding either may not be real.", "atoms_in_the_cell": {"La": 5, "O": 67, "Ta": 7, "Zr": 21}, "density_g_per_cm3": 6.079, "youngs_modulus_gpa": 89.664, "mean_coordination": 6.364, "mean_bond_length_angstrom": 2.162, "formation_energy_ev_per_atom": -3.549, "static_dielectric_constant": 20.644, "refractive_index": 2.12, "tauc_gap_ev": 5.047, "bulk_modulus_gpa": 105.77, "shear_modulus_gpa": 32.996, "electronic_dielectric_constant": 4.343, "hse06_gap_between_levels_at_gamma_ev": 4.967, "failures": [], "structure_from_the_learned_potential": {"cubic_cell_side_angstrom": 11.084, "positions_angstrom": {"La": [[5.372, 10.585, 0.874], [10.914, 6.897, 1.515], [3.033, 2.292, 6.368], [10.828, 2.905, 3.447], [2.505, 5.705, 8.64]], "O": [[4.067, 9.004, 10.665], [9.501, 1.194, 9.886], [7.468, 9.446, 5.419], [5.139, 4.002, 10.127], [0.781, 1.158, 9.121], [3.859, 6.618, 4.815], [4.89, 9.311, 4.967], [10.088, 4.046, 11.083], [4.759, 6.615, 1.948], [2.979, 3.29, 8.713], [1.302, 2.515, 1.244], [0.423, 5.88, 4.811], [7.617, 3.491, 10.008], [2.06, 3.718, 3.525], [3.887, 6.364, 10.661], [5.057, 1.04, 2.889], [9.76, 8.641, 8.657], [6.261, 5.997, 4.632], [0.039, 0.148, 0.38], [3.009, 4.754, 6.303], [1.683, 9.78, 3.994], [0.869, 1.758, 6.139], [7.607, 10.709, 7.845], [1.395, 8.631, 1.075], [7.609, 10.491, 2.419], [6.577, 4.122, 7.007], [4.784, 3.386, 4.971], [8.749, 4.993, 5.036], [9.361, 4.668, 2.367], [4.186, 3.926, 1.64], [8.595, 2.286, 7.693], [7.263, 3.119, 3.781], [2.234, 10.377, 6.531], [9.227, 6.752, 10.794], [9.406, 7.176, 3.308], [7.208, 8.056, 8.278], [3.437, 0.586, 8.774], [4.995, 9.696, 7.967], [0.093, 0.63, 3.361], [4.181, 9.051, 2.462], [2.671, 1.36, 4.125], [10.025, 9.514, 2.133], [9.101, 9.71, 10.655], [0.138, 3.535, 9.018], [3.308, 7.928, 8.26], [4.078, 1.641, 0.282], [6.52, 6.267, 10.149], [0.876, 6.111, 10.422], [10.405, 10.906, 7.366], [9.611, 1.832, 5.096], [9.291, 7.401, 6.238], [9.409, 1.995, 1.507], [0.228, 6.044, 7.734], [6.967, 1.305, 5.664], [7.068, 7.79, 2.992], [7.188, 0.738, 0.009], [4.629, 0.666, 5.532], [6.868, 4.931, 1.531], [5.166, 5.98, 7.991], [2.8, 0.104, 1.933], [8.524, 5.509, 8.397], [2.041, 6.469, 2.393], [1.464, 9.565, 9.272], [6.643, 8.816, 10.694], [10.221, 3.889, 6.595], [5.734, 1.831, 8.579], [10.011, 9.698, 5.069]], "Ta": [[4.194, 2.197, 9.595], [6.834, 4.833, 8.831], [8.224, 8.121, 9.887], [5.121, 5.166, 0.656], [10.228, 5.801, 6.169], [2.953, 9.87, 8.169], [5.859, 2.013, 4.31]], "Zr": [[2.272, 5.554, 4.143], [7.899, 5.807, 3.349], [8.912, 0.033, 1.033], [5.011, 5.242, 6.055], [6.03, 10.488, 6.388], [0.94, 10.373, 2.026], [0.086, 2.235, 10.741], [10.372, 5.393, 9.505], [3.228, 7.777, 1.003], [5.245, 7.881, 9.224], [8.313, 3.073, 5.822], [8.98, 9.321, 6.869], [5.216, 7.7, 3.738], [3.026, 2.227, 2.21], [8.394, 3.623, 0.901], [10.783, 10.411, 9.432], [7.599, 1.223, 9.108], [10.645, 2.084, 7.654], [0.457, 10.991, 5.24], [3.541, 10.604, 3.959], [8.618, 9.078, 3.572]]}}, "structure_relaxed_by_dft": {"cubic_cell_side_angstrom": 11.057, "positions_angstrom": {"La": [[5.322, 10.583, 0.866], [10.888, 6.884, 1.524], [3.041, 2.291, 6.338], [10.796, 2.917, 3.435], [2.492, 5.683, 8.605]], "O": [[4.016, 9.014, 10.619], [9.494, 1.197, 9.816], [7.441, 9.395, 5.42], [5.132, 3.995, 10.091], [0.799, 1.141, 9.136], [3.879, 6.608, 4.785], [4.873, 9.294, 4.96], [10.023, 4.022, 11.027], [4.76, 6.617, 1.927], [2.988, 3.293, 8.655], [1.293, 2.509, 1.263], [0.423, 5.84, 4.789], [7.58, 3.459, 9.981], [2.045, 3.714, 3.517], [3.888, 6.363, 10.616], [5.026, 1.058, 2.855], [9.725, 8.588, 8.652], [6.28, 6.001, 4.624], [0.014, 0.136, 0.384], [3.015, 4.758, 6.267], [1.64, 9.763, 3.981], [0.891, 1.774, 6.176], [7.589, 10.68, 7.831], [1.377, 8.622, 1.064], [7.574, 10.463, 2.455], [6.583, 4.112, 6.978], [4.809, 3.394, 4.924], [8.753, 4.932, 4.999], [9.355, 4.643, 2.337], [4.179, 3.93, 1.635], [8.558, 2.289, 7.696], [7.301, 3.067, 3.723], [2.249, 10.366, 6.482], [9.217, 6.738, 10.794], [9.398, 7.137, 3.335], [7.175, 8.029, 8.245], [3.426, 0.584, 8.746], [4.98, 9.673, 7.943], [0.058, 0.642, 3.341], [4.154, 9.034, 2.458], [2.624, 1.353, 4.121], [9.995, 9.475, 2.138], [9.034, 9.693, 10.626], [0.19, 3.543, 9.013], [3.299, 7.898, 8.205], [4.045, 1.649, 0.278], [6.524, 6.265, 10.129], [0.877, 6.118, 10.409], [10.38, 10.877, 7.367], [9.647, 1.769, 5.168], [9.245, 7.369, 6.213], [9.425, 1.976, 1.485], [0.235, 6.036, 7.705], [6.977, 1.294, 5.653], [7.068, 7.757, 2.944], [7.175, 0.786, 0.053], [4.64, 0.687, 5.483], [6.858, 4.924, 1.519], [5.165, 5.957, 7.975], [2.791, 0.101, 1.938], [8.507, 5.51, 8.393], [2.051, 6.459, 2.382], [1.449, 9.52, 9.227], [6.589, 8.811, 10.659], [10.172, 3.88, 6.627], [5.712, 1.814, 8.528], [9.979, 9.676, 5.074]], "Ta": [[4.184, 2.205, 9.561], [6.81, 4.814, 8.804], [8.176, 8.075, 9.872], [5.12, 5.175, 0.654], [10.19, 5.777, 6.149], [2.94, 9.851, 8.138], [5.864, 1.993, 4.28]], "Zr": [[2.279, 5.547, 4.143], [7.891, 5.78, 3.327], [8.882, 0.013, 1.063], [5.018, 5.241, 6.029], [6.025, 10.47, 6.374], [0.928, 10.351, 2.026], [0.081, 2.228, 10.736], [10.356, 5.387, 9.485], [3.201, 7.764, 0.993], [5.215, 7.873, 9.19], [8.31, 3.032, 5.82], [8.958, 9.287, 6.873], [5.229, 7.703, 3.722], [3.022, 2.232, 2.216], [8.35, 3.573, 0.9], [10.75, 10.375, 9.428], [7.572, 1.222, 9.101], [10.616, 2.072, 7.68], [0.411, 11.019, 5.238], [3.497, 10.564, 3.969], [8.602, 9.038, 3.586]]}}, "run_times": ["melt and quench on the learned potential PET-MAD-S 1.6 (with VASP's single points, to correct its pressure), 6 runs (96 to 100 atoms): 5,018 to 6,897 s each on 4 vCPUs (AMD EPYC).", "r²SCAN+rVV10 relaxation in VASP, 6 runs (96 to 100 atoms): 284 to 1,498 s each on 16 vCPUs (AMD EPYC, Intel Xeon).", "r²SCAN response to a field in VASP, 4 runs (96 to 100 atoms): 1,587 to 4,042 s each on 16 vCPUs (AMD EPYC, Intel Xeon).", "r²SCAN+rVV10 force constants in VASP, 4 runs (96 to 100 atoms): 604 to 1,046 s each on 16 vCPUs (AMD EPYC, Intel Xeon).", "r²SCAN+rVV10 elastic constants in VASP, 6 runs (96 to 100 atoms): 817 to 1,420 s each on 16 vCPUs (AMD EPYC, Intel Xeon).", "HSE06 levels in VASP, 4 runs (96 to 100 atoms): 390 to 499 s each on 16 vCPUs (AMD EPYC).", "r²SCAN optical spectrum in VASP, 4 runs (96 to 100 atoms): 930 to 1,309 s each on 16 vCPUs (AMD EPYC)."]}